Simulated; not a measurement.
{"formula": "SrO", "space_group": "Pm-3m", "property": "Seebeck coefficient against doping and temperature", "of": {"carriers": "holes"}, "method": {"name": "Boltzmann equation at a constant relaxation time, on HSE06's bands with spin–orbit coupling, as our own script fitted them to its levels and r²SCAN's", "program": "The DFT code and BoltzTraP2 26.3.1", "known_error": "In our only tests with gaps over 1 eV in r²SCAN, on three oxides and TiCoSb, whose gaps reach 2.2 eV, it fell short of all 14 measured coefficients, typically by a third."}, "notes": ["BoltzTraP2 interpolated the bands from 222 k-points that symmetry leaves distinct, and misses further points near the edges by about 1 meV.", "Each mass is that of one parabolic band with as many holes and the same conductivity or Seebeck coefficient.", "While one sign of carrier conducts, the coefficient depends on how the relaxation time changes with energy, and not on its length. The second set of values has scattering in proportion to the density of states, which in doped crystals missed measurements by more, nearly always falling short, and sometimes had the wrong sign.", "Doping only moves the Fermi level in the static crystal's bands, which is crude at 10²¹ per cm³. Phonon drag and polarons are left out, and whether the crystal can be so doped or so heated isn't calculated.", "The remaining notes are on the crystal's structure and ground state.", "The gap in r²SCAN is typically 20 to 30% too narrow, by our tests."], "caution": "Some of these results are doubtful; see the notes after them.", "structure": {"cell": {"a": 3.103}, "sites": [["Sr", "1a", 0, 0, 0], ["O", "1b", 0.5, 0.5, 0.5]], "relaxed_in": "r²SCAN", "starting_structure": "a calculated one from the Open Quantum Materials Database"}, "values": {"net_doping_per_cm3": [1e+18, 1e+19, 1e+20, 1e+21], "seebeck_coefficient_microvolt_per_K": {"300 K": [646, 449, 259, 111], "600 K": [768, 570, 374, 197], "900 K": [844, 645, 448, 260]}, "seebeck_coefficient_with_scattering_by_density_of_states_microvolt_per_K": {"300 K": [561, 364, 179, 51], "600 K": [675, 477, 282, 111], "900 K": [746, 548, 351, 166]}, "conductivity_over_relaxation_time_1e18_per_ohm_m_s": {"300 K": [0.03, 0.29, 2.9, 24], "600 K": [0.024, 0.24, 2.3, 21], "900 K": [0.019, 0.19, 1.9, 18]}, "fermi_level_below_the_valence_band_top_eV": {"300 K": [-0.13, -0.07, 0.0, 0.09], "600 K": [-0.32, -0.2, -0.08, 0.06], "900 K": [-0.55, -0.37, -0.19, 0.0]}, "conductivity_mass_in_electron_masses": {"300 K": [0.95, 0.96, 0.98, 1.2], "600 K": [1.2, 1.2, 1.2, 1.3], "900 K": [1.5, 1.5, 1.5, 1.6]}, "seebeck_mass_in_electron_masses": {"300 K": [3.3, 3.3, 3.4, 4.1], "600 K": [4.2, 4.2, 4.3, 4.7], "900 K": [5.0, 5.0, 5.0, 5.3]}, "highest_power_factor_over_relaxation_time_1e10_W_per_m_K2_s": {"300 K": 30, "600 K": 83, "900 K": 120}, "doping_at_that_power_factor_per_cm3": {"300 K": 1e+21, "600 K": 1e+21, "900 K": 1e+21}, "seebeck_coefficient_at_that_power_factor_microvolt_per_K": {"300 K": 111, "600 K": 197, "900 K": 260}, "gap_of_these_bands_eV": 4.33}, "ground_state": {"method": "r²SCAN", "program": "dft", "energy_above_hull_meV_per_atom": 381, "magnetic_order": "none"}, "notes_on_the_results": {"notes": ["The bands are r²SCAN's, corrected by a fit to HSE06's own levels at 67 k-points. Near the edges the fit misses a point that is left out of it by about 1 meV, on average.", "The bands have a gap of 4.33 eV, against a gap of 3.31 eV in r²SCAN with spin–orbit coupling.", "Within 0.3 eV of their top, the valence bands have maxima at M (3 valleys), at Γ (one valley, shared by 2 bands, 0.03 eV lower) and at Γ (one valley, 0.12 eV lower). Valleys with a barrier of under 15 meV between them count as one.", "The highest power factor is sought among the dopings of 10¹⁷ to 10²¹ per cm³ that give the coefficient the carriers' own sign, and leave the Fermi level within 0.5 eV of the gap. At 300, 600 and 900 K it is still rising at one of those limits.", "The remaining notes are on the crystal's structure and ground state.", "The crystal lies 381 meV per atom above another structure of this formula, a measured one (COD 7200689) in space group Fm-3m."]}, "run_times": {"this_property": ["r²SCAN+SOC single point with band energies, 6 runs (2 atoms, 500 k-points): from 4 s (bands at 4 k-points) to 7 s (bands at 75 k-points) on 4 vCPUs (AMD EPYC), summing to 33 s.", "Gaussian-process model of a hybrid's correction to the bands, 3 runs: 1 s each on 4 vCPUs (AMD EPYC), summing to 3 s.", "HSE06+SOC single point with band energies, 2 runs (2 atoms, 256 k-points, light settings): 7 s (bands at 20 k-points) and 11 s (bands at 28 k-points) on 16 vCPUs (AMD EPYC).", "BoltzTraP2, band interpolation and Boltzmann transport (2 atoms, 5 bands, 222 irreducible k-points): 8 s on 4 vCPUs (AMD EPYC).", "BoltzTraP2, band interpolation and search for valleys (2 atoms, 5 bands, 222 irreducible k-points): 5 s on 4 vCPUs (AMD EPYC).", "Together these used 8.1 vCPU-minutes."]}}